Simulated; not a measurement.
{"formula": "HfS2", "space_group": "P-3m1", "property": "a dopant's or impurity's charge states, levels and formation energy", "of": {"defect": "Al on Hf's site"}, "series": ["Guests on Hf's site in HfS2 (P-3m1)", "Al on Hf's site in different crystals"], "results": {"r²SCAN+rVV10": {"method": {"name": "r²SCAN+rVV10 supercell at one k-point, searched from several starting structures in PBEsol, corrected for its size, and set against HSE06's band edges", "program": "VASP 6.6.1 for the supercells and the alignment of the band edges, and our DFT code for the host's permittivities, gap in HSE06 and competing phases, with our own scripts for the search, the relaxations and the size correction", "known_error": "As it's run here, 23 levels of single acceptors were 0.20 eV from measured ones on average, or 48% of their mean depth, and mostly too deep. It gave no value for 1 more, which may be the harder ones. The tests of the method as it's run here weren't blind: the calculation, and our rules for which values count, were refined after results on those cases had been seen, though nothing was fitted to them. With earlier builds and no larger supercell, a blind test missed our pass mark on 15 acceptors, whose depths were 0.20 eV from measured ones on average (75% of the mean depth), and mostly too large. Localised holes have come out as much as 0.8 eV too deep, which for Zn in Ga₂O₃ was 108% of the measured depth. Formation energies were checked only for 8 interstitial 3d metals in Si, and were 0.43 eV (16%) from measured ones on average, and mostly too low.", "formation_energies": "They are VASP's, all lowered by 0.09 eV, which is our DFT code's difference from it on single points at a charge of −1, each with its own elements. That is because VASP's PAW files here are lighter."}, "values": {"host_band_gap_in_HSE06_eV": 1.85, "stable_charges": [0, -1], "further_charges_may_be_stable": true, "transition_levels": [{"charges": "0/-1", "above_valence_band_eV": null, "below_conduction_band_eV": null}], "formation_energy_with_fermi_level_at_valence_band_top_eV": {"+1": 1.47, "0": null, "-1": 1.63}, "formation_energy_with_fermi_level_in_mid_gap_eV": 0.7, "growth_for_these_energies": {"favours_the_defect": "most", "chemical_potentials_from_elements_at_0_K_eV": {"Al": -2.92, "Hf": -5.1}, "in_equilibrium_with": ["solid Al₂S₃ from the Materials Project", "solid HfS₃ from the Materials Project"]}, "unpaired_electrons": {"0": 1, "-1": 0}}, "bader_charges": {"method": "Bader's partition of r²SCAN+rVV10's density in our DFT code, on VASP's structures and spins, in units of e. They are usually much smaller than formal charges.", "by_the_cell's_charge": {"−1": {"guest": 2.39, "atom_that_it_replaces": 2.25, "nearest_neighbours": [{"element": "S", "count": 6, "mean_charge": -1.24, "in_the_perfect_crystal": -1.12}]}}}, "second_code": {"method": "Our DFT code repeated the stable states in r²SCAN+rVV10 as single points on VASP's structures and spins, with its own PAW files and its own energies of the elements. It then searched each for a lower electronic state, with the spin free and the atoms held. The structures, the band edges, any change in a larger supercell and any hydrogen-like estimate are taken from the first calculation, so those aren't checked. For a localised carrier only the closed shell at its structure was repeated, since its energy is taken from that.", "formation_energy_from_the_elements_in_mid_gap": {"VASP_eV": 2.98, "dft_eV": 2.89, "difference_as_percent": -2.9}, "search_by_charge": {"−1": "It found no state more than 0.05 eV lower."}}}, "HSE06": {"method": {"name": "HSE06 supercell at one k-point, with the atoms relaxed from where r²SCAN+rVV10 left them after a search in PBEsol, and corrected for its size", "program": "Our DFT code, after the semilocal runs in VASP 6.6.1, with our own scripts for the search, the relaxations and the size correction", "known_error": "As it's run here, 22 levels of single acceptors were 0.12 eV from measured ones on average, or 29% of their mean depth. It gave no value for 2 more, which may be the harder ones. The tests of the method as it's run here weren't blind: the calculation, and our rules for which values count, were refined after results on those cases had been seen, though nothing was fitted to them. It usually binds a localised hole less deeply than the study in r²SCAN does."}, "values": {"host_band_gap_eV": 1.86, "stable_charges": [1, -1], "further_charges_may_be_stable": true, "transition_levels": [{"charges": "+1/-1", "above_valence_band_eV": 0.19, "below_conduction_band_eV": 1.68}]}}, "DD-RSH-CAM": {"method": {"name": "DD-RSH-CAM supercell at one k-point, with the atoms relaxed from where r²SCAN+rVV10 left them after a search in PBEsol, and corrected for its size", "program": "Our DFT code, after the semilocal runs in VASP 6.6.1, with our own scripts for the search, the relaxations and the size correction", "known_error": "As it's run here, 20 levels of single acceptors were 0.53 eV from measured ones on average, or 122% of their mean depth, and mostly too deep. We count that as a miss. It gave no value for 4 more, which may be the harder ones. The tests of the method as it's run here weren't blind: the calculation, and our rules for which values count, were refined after results on those cases had been seen, though nothing was fitted to them. Localised holes have come out over 1 eV too deep, which for Li in MgO is over 150% of the measured depth."}, "values": {"host_band_gap_eV": 2.07, "stable_charges": [1, -1], "further_charges_may_be_stable": true, "transition_levels": [{"charges": "+1/-1", "above_valence_band_eV": 0.32, "below_conduction_band_eV": 1.75}]}}}, "formation_energy_from_the_elements_in_mid_gap": {"about": "The guest comes from its element at 0 K, and any atom that it replaces returns to its own, so no compound limits their chemical potentials. The Fermi level is in the middle of HSE06's gap, and each method has its own lowest charge there. The elements have r²SCAN's structures and magnetic orders in each method, but for weak moments and moves worth under 0.05 eV, and any change that r²SCAN found in a larger supercell is added in each. Unless it's noted otherwise, the r²SCAN and rev-vdW-DF2 values are VASP's, shifted by our DFT code's difference from it on single points in r²SCAN. The HSE06 value comes from the same code and supercells as its levels, with no dispersion forces. The rev-vdW-DF2 value comes from single points in VASP on r²SCAN's structures and spins, at each charge within 0.5 eV of the lowest in r²SCAN. HSE06's and rev-vdW-DF2's formation energies haven't been checked against measurements. HSE06's value rests on elemental Hf, and a hybrid is poorly suited to a metal with partly filled d bands.", "r²SCAN+rVV10": {"program": "VASP, shifted towards our DFT code", "charge": -1, "energy_eV": 2.89}, "HSE06": {"program": "our DFT code", "charge": -1, "energy_eV": 2.91, "by_charge_with_fermi_level_at_valence_band_top_eV": {"+1": 3.46, "−1": 3.84}}, "rev-vdW-DF2": {"program": "VASP, shifted towards our DFT code", "charge": -1, "energy_eV": 2.54}, "agreement": {"on_the_sign": "they agree", "spread_eV": 0.37, "spread_as_percent_of_the_mean_size": 13}}, "explaining_quantities": {"about": "These are for the first supercell, and the charges that came out stable, except those whose energy is only an estimate. Each functional relaxes from the last one's structure, and stops once it's predicted to gain under 8 meV more (16 in r²SCAN, after its first step), so distances may be a few hundredths of an Å off its own minimum, or still the last one's. One k-point can split bonds that should be equal, by as much as 6% for a soft centre in a narrow gap, and so a splitting of that size doesn't show a real distortion. A guest's move off its site may be false too. Orbitals are Kohn–Sham ones at the supercell's one k-point, which misses the band edges, and count from that functional's own valence-band top with no correction for the cell's charge, so they aren't transition levels. The nearest atoms needn't all be bonded.", "host_band_edges_on_r²SCAN+rVV10's_structure_with_the_mean_potentials_aligned": {"r²SCAN+rVV10": {"valence_band_top_eV": 0.0, "conduction_band_bottom_eV": 1.35}, "HSE06": {"valence_band_top_eV": -0.3, "conduction_band_bottom_eV": 1.55}}, "host_static_permittivity_in_r²SCAN_principal_values": [5.4, 35.5, 35.5], "r²SCAN+rVV10": {"moments_and_shares": "within VASP's atomic spheres", "nearest_atoms_of_the_replaced_atom_Å": {"S": [2.54, 2.54, 2.54, 2.54, 2.54, 2.54]}, "by_charge": {"0": {"is_settled": false, "nearest_atoms_Å": {"S": [2.39, 2.39, 2.43, 2.45, 2.48, 2.48]}, "guest_off_its_site_Å": 0.16, "largest_move_of_a_host_atom_Å": 0.24, "percent_of_the_trapped_carrier_on_the_guest": 1}, "-1": {"nearest_atoms_Å": {"S": [2.45, 2.45, 2.46, 2.46, 2.46, 2.46]}, "guest_off_its_site_Å": 0.01, "largest_move_of_a_host_atom_Å": 0.09, "the_cell's_moment_μB": 0, "highest_filled_orbital": {"eV": -0.03, "percent_on_the_guest": 0}, "lowest_empty_orbital": {"eV": 1.49, "percent_on_the_guest": 0}}}}, "HSE06": {"moments_and_shares": "Hirshfeld's and Voronoi's, in our DFT code", "nearest_atoms_of_the_replaced_atom_Å": {"S": [2.54, 2.54, 2.54, 2.54, 2.54, 2.54]}, "by_charge": {"+1": {"nearest_atoms_Å": {"S": [2.28, 2.28, 2.4, 2.42, 2.49, 2.5]}, "guest_off_its_site_Å": 0.47, "the_cell's_moment_μB": 0, "highest_filled_orbital": {"eV": -0.32, "percent_on_the_guest": 0}, "lowest_empty_orbital": {"eV": 1.8, "percent_on_the_guest": 2}}, "-1": {"nearest_atoms_Å": {"S": [2.44, 2.45, 2.45, 2.45, 2.45, 2.45]}, "guest_off_its_site_Å": 0.0, "largest_move_of_a_host_atom_Å": 0.1, "the_cell's_moment_μB": 0, "highest_filled_orbital": {"eV": -0.04, "percent_on_the_guest": 1}, "lowest_empty_orbital": {"eV": 2.02, "percent_on_the_guest": 0}}}}, "DD-RSH-CAM": {"moments_and_shares": "Hirshfeld's and Voronoi's, in our DFT code", "nearest_atoms_of_the_replaced_atom_Å": {"S": [2.54, 2.54, 2.54, 2.54, 2.54, 2.54]}, "by_charge": {"+1": {"nearest_atoms_Å": {"S": [2.28, 2.28, 2.4, 2.42, 2.49, 2.5]}, "guest_off_its_site_Å": 0.47, "the_cell's_moment_μB": 0, "highest_filled_orbital": {"eV": -0.32, "percent_on_the_guest": 0}, "lowest_empty_orbital": {"eV": 2.02, "percent_on_the_guest": 2}}, "-1": {"nearest_atoms_Å": {"S": [2.45, 2.45, 2.45, 2.45, 2.45, 2.45]}, "guest_off_its_site_Å": 0.0, "largest_move_of_a_host_atom_Å": 0.09, "the_cell's_moment_μB": 0, "highest_filled_orbital": {"eV": -0.04, "percent_on_the_guest": 1}, "lowest_empty_orbital": {"eV": 2.23, "percent_on_the_guest": 0}}}}}, "structure": {"host": {"relaxed_in": "r²SCAN+rVV10", "relaxed_by": "our DFT code", "cell": {"a": 3.63, "c": 5.88}, "sites": [["Hf", "1a", 0, 0, 0], ["S", "2d", "1/3", "2/3", 0.2446]], "starting_structure": "a calculated one from the Materials Project"}, "defect_in_r²SCAN+rVV10": {"supercell_vectors_Å": [[10.891, 0.0, 0.0], [5.446, 9.432, 0.0], [0.0, 0.0, 11.76]], "the_16_nearest_atoms_from_the_guest_by_charge_Å": {"0, not settled": [["S", -0.08, -1.93, -1.4], ["S", 1.71, -0.9, 1.41], ["S", -0.13, 2.08, 1.25], ["S", -1.75, 1.16, -1.25], ["S", -1.82, -0.91, 1.41], ["S", 1.7, 1.12, -1.42], ["Hf", 1.7, -2.95, 0.01], ["Hf", 3.52, 0.14, -0.04], ["Hf", -1.89, -2.98, 0.04], ["Hf", 1.76, 3.27, -0.11], ["Hf", -3.72, 0.12, 0.11], ["Hf", -1.94, 3.36, 0.0], ["S", 3.56, -1.98, -1.43], ["S", -0.08, -4.07, 1.44], ["S", 3.51, 2.24, 1.4], ["S", -3.7, -1.93, -1.39]], "-1": [["S", 0.0, 2.02, 1.39], ["S", 1.75, -1.01, 1.39], ["S", -1.75, 1.01, -1.4], ["S", 0.0, -2.02, -1.4], ["S", -1.75, -1.01, 1.39], ["S", 1.75, 1.01, -1.4], ["Hf", -1.79, 3.1, 0.0], ["Hf", 1.79, -3.1, -0.01], ["Hf", 3.59, 0.0, -0.01], ["Hf", -3.59, 0.0, 0.0], ["Hf", 1.79, 3.11, -0.01], ["Hf", -1.79, -3.11, 0.0], ["S", 3.64, 2.1, 1.42], ["S", 0.0, -4.2, 1.42], ["S", -3.64, 2.1, 1.42], ["S", 3.64, -2.1, -1.44]]}}}, "notes": {"on all the methods": ["Charges from +1 to −1 were calculated, in a supercell of 54 atoms whose images lie 10.9 Å apart. There, at one mean-value k-point, away from Γ, VASP relaxed 29 defect structures with PBEsol, and then, with r²SCAN+rVV10, the best at each charge that the defect held. A relaxation stops, often at its first step in the second functional, once it is predicted to gain under 4 meV more in the first or 8 meV in the second (16 after its first step), and that gain is counted. One that runs out of steps may have up to 50 meV left. The size correction (after Kumagai and Oba) uses a static permittivity of 5 to 36 by axis. Of the structures in PBEsol, 16 began from random distortions, at charges of +1 and −1, and eleven of these came to no usable end. Where PBEsol left other forms near the best there, the lowest few were relaxed in r²SCAN+rVV10 too. Last, two in PBEsol began from the best structure of a nearby charge. That stage found no clearly lower state that is counted.", "Only the nearest neighbours are listed, so longer bonds may be left out.", "Every value leaves out spin–orbit coupling, which in r²SCAN+rVV10 hardly changes the host's gap.", "The host was relaxed with its symmetry kept. On a coarser k-mesh that both codes took, VASP's gap with the supercell's PAW files differs from our DFT code's in HSE06 by −0.019 eV (−1.0%), and in DD-RSH-CAM by −0.070 eV (−3.4%). The conduction-band bottom is set by our DFT code's gap, so depths below it from VASP's cells would change by as much against VASP's own.", "DD-RSH-CAM's share of exact exchange comes from the electronic permittivity in r²SCAN, and wasn't made self-consistent. Fitted to the screening in the random-phase approximation on r²SCAN's bands, its inverse range is 1.31 Å⁻¹.", "The search can still miss a lower structure. In 91 settled defects of a random sample, twelve further random starting structures at each charge that they held lowered the least energy at some Fermi level by over 0.1 eV in 11, in r²SCAN's first supercell. The median of those falls was 0.4 eV (17% of the gap), and the largest 1.9 eV. Counting unstable charges too, 27 of 424 states fell by over 0.1 eV. This record's values include no such further random structures.", "These energies are the first supercell's alone, at one k-point. ", "To scale any error here, 0.1 eV is 5.4% of this crystal's gap in HSE06. The tests and other runs of ours that the methods' notes cite mostly used earlier builds of the programs."], "on r²SCAN+rVV10": ["Aligned by the mean electrostatic potential, HSE06's valence-band top lies 0.30 eV below r²SCAN+rVV10's, and its conduction-band bottom 0.20 eV above r²SCAN+rVV10's, whose gap is 1.35 eV with the supercell's settings. Unless it is said below, a deep level stays put while those edges move, so its depth changes by that edge's shift.", "With r²SCAN+rVV10, VASP also ran the states that are stable or nearly so in a larger supercell, of 108 atoms whose images lie 13.9 Å apart, but at a charge of 0, a carrier that was held in the first cell didn't stay localised there by our test, which can be too strict. So they all keep the first cell's energies, of which that state's is less sure than usual. In the larger cell the trapped hole kept 23% of its orbital on its leading atom, against 31% in the first. So it isn't settled that the hole traps itself, and its trapped structure may come from the first cell's small size.", "It isn't known whether the defect can turn positive.", "At a charge of −1, it has 6 S at 2.46 Å, where Hf had 6 S at 2.54 Å. At a charge of 0 the defect has the localised hole. It is shared by two S, which close from 3.44 to 3.12 Å and hold 31% of its orbital each.", "At a charge of +1 it or the atoms near it can rearrange, but the best such structure that was found misses being stable by 0.01 eV where it comes nearest: it has 6 S at 2.29 to 2.51 Å, where Hf had 6 S at 2.54 Å, and lies 0.5 Å off the site, and two S have formed a bond of 2.21 Å.", "The following capture's numbers are only for information, and aren't settled, since the energy of one of its two charges isn't. At a charge of 0 the defect can capture an electron from the conduction-band bottom, which frees 1.68 eV. Of that relaxation, 0.19 eV is the correction for the cell's size, mostly for the ions' polarisation beyond it. The motion and its forces are only those within the cell. By the forces that set off that motion, the phonons' mean energy is 28 meV, and so the Huang–Rhys factor is 22. That makes the band 0.31 eV wide at half its height in the cold, and 0.43 eV at 300 K. The two states' parabolas cross 0.48 eV up, which is the classical barrier to capture without light. Any error in HSE06's gap passes into these energies.", "At a charge of 0 the hole was trapped only in the first supercell, so it may be shallow, and that charge's energy and levels aren't settled.", "These numbers aren't settled, and are only for information. With the Fermi level at the valence-band top, the formation energy came out at 1.46 eV at a charge of 0. A localised carrier's energy is from an orbital of the distorted cell without it, and moves with its band edge from r²SCAN to HSE06. Counted from the valence-band top, the runs put the level (0/−1) at 0.18 eV.", "With the Fermi level less than 0.22 eV below the conduction-band bottom its energy is below zero, so it would form until it had pushed the Fermi level back.", "The chemical potentials rest on energies at 0 K in r²SCAN+rVV10, by our DFT code, of the elements, the host and any competing phases, each relaxed within its symmetry and searched for lower magnetic states in small cells. Those phases were picked from lists of known and predicted crystals by earlier calculations and learned potentials' estimates, so one may have been missed. Unmeasured cells that seem to be only the host with a little of the guest weren't counted."], "on HSE06": ["Our DFT code then relaxed the perfect cell and three of the defect's structures in HSE06, on the same lattice but without dispersion forces. The perfect cell's atoms moved by up to 0.01 Å, which gained 0.01 eV, and the defect's structures were given the same moves beforehand. The valence-band top and the gap of 1.86 eV are HSE06's by our DFT code for the crystal's own cell, whose atoms were relaxed likewise, but on a k-mesh and with its symmetry kept. That widened the gap by 0.01 eV.", "At each structure's end our DFT code searched for a lower electronic state, with the net spin free. The atoms were held in that search, so it can miss a state that is lower only once they have moved. For the states that count it found none more than 0.03 eV lower.", "With r²SCAN+rVV10, VASP also ran the states that are stable or nearly so in a larger supercell, of 108 atoms whose images lie 13.9 Å apart, but at a charge of 0, a carrier that was held in the first cell didn't stay localised there by our test, which can be too strict. So they all keep the first cell's energies, of which that state's is less sure than usual.", "As the Fermi level rises through the gap, the defect's charge goes from +1 to −1. (+1/−1) lies 0.19 eV above the valence-band top and 1.68 eV below the conduction-band bottom. It takes more than one electron at once (negative U), and there the charge 0 lies 0.16 eV higher by a hydrogen-like estimate.", "Counting from the valence-band top, the study from r²SCAN+rVV10's energies, in HSE06's gap of 1.85 eV on r²SCAN's structure, has (0/−1) at 0.18 eV. That study's energy at a charge of 0 isn't plain r²SCAN's, whose self-interaction tends to spread a carrier. The trapped hole's energy is taken from its orbital, as calculated in the same structure without that carrier. Not all of that study's levels are settled.", "At a charge of −1, it has 6 S at 2.45 Å, where Hf had 6 S at 2.55 Å. At a charge of +1, it has 6 S at 2.28 to 2.50 Å, where Hf had 6 S at 2.55 Å, and lies 0.5 Å off the site, and 2 S atoms have moved 0.7 Å towards the defect's site, and two S have formed a bond of 2.19 Å.", "The defect's own relaxation in HSE06 gained 0.03 eV at +1, 0.02 eV at 0 and 0.02 eV at −1.", "No starting structure put a second hole into the first one's distortion, so a state with two may lie lower than any here, which would deepen its level or add one.", "A charge of 0 came out stable in r²SCAN, and here its energy is only an estimate, so the level that skips it may be false.", "This Al has no valence electron left to give once the defect's charge is −1, so at +1 the further holes are on the host's atoms."], "on DD-RSH-CAM": ["Our DFT code then relaxed the perfect cell and three of the defect's structures in DD-RSH-CAM, on the same lattice but without dispersion forces. The perfect cell's atoms moved by up to 0.01 Å, which gained 0.02 eV, and the defect's structures were given the same moves beforehand. The valence-band top and the gap of 2.07 eV are DD-RSH-CAM's by our DFT code for the crystal's own cell, whose atoms were relaxed likewise, but on a k-mesh and with its symmetry kept. That hardly changed the gap. DD-RSH-CAM's share of exact exchange falls from 100% at short range to 13% at long range, which is the inverse of the crystal's electronic permittivity, and is half way between at 0.4 Å. Where a band edge is made of d levels whose shell isn't full, DD-RSH-CAM's gap can be far too wide: by 1 to 3 eV in the monoxides from MnO to NiO (Liu et al., 2020, J. Phys.: Condens. Matter 32, 015502). In our tests it is 0.7 eV too wide in TiO₂, whose shell is empty, and in LiCoO₂, whose cobalt has no moment, it is 6.5 eV where HSE06 gives 4.2.", "At each structure's end our DFT code searched for a lower electronic state, with the net spin free. The atoms were held in that search, so it can miss a state that is lower only once they have moved. For the states that count it found none more than 0.03 eV lower.", "With r²SCAN+rVV10, VASP also ran the states that are stable or nearly so in a larger supercell, of 108 atoms whose images lie 13.9 Å apart, but at a charge of 0, a carrier that was held in the first cell didn't stay localised there by our test, which can be too strict. So they all keep the first cell's energies, of which that state's is less sure than usual.", "As the Fermi level rises through the gap, the defect's charge goes from +1 to −1. (+1/−1) lies 0.32 eV above the valence-band top and 1.75 eV below the conduction-band bottom. It takes more than one electron at once (negative U), and there the charge 0 lies 0.17 eV higher.", "Counting from the valence-band top, the study from r²SCAN+rVV10's energies, in HSE06's gap of 1.9 eV, has (0/−1) at 0.18 eV. That puts (0/−1) 1.68 eV below HSE06's conduction-band bottom. That study's energy at a charge of 0 isn't plain r²SCAN's, whose self-interaction tends to spread a carrier. The trapped hole's energy is taken from its orbital, as calculated in the same structure without that carrier. Not all of that study's levels are settled.", "At a charge of −1, it has 6 S at 2.45 Å, where Hf had 6 S at 2.55 Å. At a charge of +1, it has 6 S at 2.28 to 2.50 Å, where Hf had 6 S at 2.55 Å, and lies 0.5 Å off the site, and 2 S atoms have moved 0.7 Å towards the defect's site, and two S have formed a bond of 2.18 Å.", "The defect's own relaxation in DD-RSH-CAM gained 0.02 eV at +1, 0.02 eV at 0 and 0.01 eV at −1.", "The following capture's numbers are only for information, and aren't settled, since one of its two states isn't counted as stable. At a charge of 0 the defect can capture an electron from the conduction-band bottom, which frees 1.91 eV. The atoms then move, by 3.9 amu^½ Å in mass-weighted distance, and give 0.72 eV to phonons, so the emission peaks at 1.20 eV. Of that relaxation, 0.20 eV is the correction for the cell's size, mostly for the ions' polarisation beyond it. The motion and its forces are only those within the cell. By the forces that set off that motion, the phonons' mean energy is 28 meV, and so the Huang–Rhys factor is 25. That makes the band 0.34 eV wide at half its height in the cold, and 0.48 eV at 300 K. The two states' parabolas cross 0.50 eV up, which is the classical barrier to capture without light. Any error in DD-RSH-CAM's gap passes into these energies. This capture is at the level (0/−1), 0.15 eV above the valence-band top and 1.91 eV below the conduction-band bottom. That isn't among the levels above, since the state at a charge of 0 misses being stable by 0.17 eV where it comes nearest. In that state, with one unpaired electron and 71% of the atoms' spin on two S, it has 6 S at 2.37 to 2.46 Å, where Hf had 6 S at 2.55 Å.", "No starting structure put a second hole into the first one's distortion, so a state with two may lie lower than any here, which would deepen its level or add one.", "This Al has no valence electron left to give once the defect's charge is −1, so at +1 the further holes are on the host's atoms."]}, "run_times": ["HSE06 single point, with a search for lower states, in our DFT code (54 atoms): 14 s on one H200.", "HSE06 relaxation, with a search for lower states, in our DFT code (54 atoms): 14 s on one H200.", "HSE06 band edges of the host in our DFT code (3 atoms): 7 s on 16 vCPUs (AMD EPYC).", "HSE06 relaxation of the host's own cell in our DFT code (3 atoms): 13 s on 8 vCPUs (Intel Xeon).", "HSE06 band edges of the host in our DFT code (3 atoms): 11 s on 8 vCPUs (AMD EPYC).", "HSE06 relaxation, with a search for lower states, in our DFT code, 3 runs (54 atoms): 518 to 1,472 s each on 8 vCPUs (AMD EPYC, Intel Xeon).", "DD-RSH-CAM single point, with a search for lower states, in our DFT code (54 atoms): 22 s on one H200.", "DD-RSH-CAM relaxation, with a search for lower states, in our DFT code (54 atoms): 13 s on one H200.", "DD-RSH-CAM band edges of the host in our DFT code (3 atoms): 7 s on 16 vCPUs (AMD EPYC).", "DD-RSH-CAM relaxation of the host's own cell in our DFT code (3 atoms): 11 s on 8 vCPUs (AMD EPYC).", "DD-RSH-CAM band edges of the host in our DFT code (3 atoms): 16 s on 8 vCPUs (Intel Xeon).", "DD-RSH-CAM relaxation, with a search for lower states, in our DFT code, 3 runs (54 atoms): 542 to 913 s each on 8 vCPUs (AMD EPYC).", "DD-RSH-CAM single point, with a search for lower states, in our DFT code (54 atoms): 186 s on 8 vCPUs (Intel Xeon).", "HSE06 single point of a reference in our DFT code, 2 runs (1 to 2 atoms): 11 to 21 s each on 8 vCPUs (AMD EPYC).", "r²SCAN+rVV10 single point, with a search for lower states, in our DFT code, 3 runs (54 atoms): 36 to 113 s each on 8 vCPUs (AMD EPYC, Intel Xeon).", "r²SCAN+rVV10 single point of a reference in our DFT code, 2 runs (1 to 2 atoms): 3 to 22 s each on 8 vCPUs (AMD EPYC, Intel Xeon)."]}